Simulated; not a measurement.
{"formula": "TiW6Cr", "space_group": "P4/mmm", "property": "relaxed structure and formation energy", "method": {"name": "r²SCAN", "program": "our DFT code", "known_error": "On alloys and other crystals with few anions or none in our tests, it missed measured formation enthalpies by 0.05 eV per atom and volumes by 1.5% on average. Its competing phases and elements may have used any of our builds. Put on one zero, their energies agreed within 0.13 meV per atom in nine of ten, but about one magnetic run in fifty ended in another state."}, "notes": ["A learned potential took the relaxation's first steps, and DFT finished it. No distortion of lower symmetry was looked for, except any that an order of spins or orbitals brings, so the crystal may be unstable against one.", "The values with spin–orbit coupling rest on a further run, with no atom moved. All the others leave it out. In our tests on six compounds, our DFT code and VASP differed by 0.01 eV per atom on average in the coupling's effect on the formation energy.", "The hull is built from a list of measured and predicted phases of these elements, in the same method. Most of those were relaxed by a learned potential and then loosely by DFT, which in a few left the potential's cell as it was.", "In our tests the cohesive energies of 22 transition metals missed by 0.4 eV per atom on average, and a compound carries its elements' errors in proportion.", "The states at the Fermi level are averaged over about 0.1 eV.", "A label such as W1 counts that element's sites, in the structure's order.", "The formation energy is relative to ω-Ti (lower in r²SCAN than its usual form), bcc W and antiferromagnetic bcc Cr.", "Our list of phases has no other structure of this formula, so none was compared.", "r²SCAN puts the magnetic metals Cr, Fe and Co too low in energy beside many of their compounds, so one that has been made can seem unstable, most of all where that element is among its competing phases. In our tests, the formation energies of CoSb, Co₂P, Zr₂Co, HfCo₂, FeGe, FeSi and Cr₃Si lay about 0.1 to 0.2 eV per atom above measured ones, but those of Pt's alloys with Cr or Fe (CrPt₃, FePt, FePt₃ and Fe₃Pt) lay about as far below."], "structure": {"cell": {"a": 4.422, "c": 6.266}, "sites": [["Ti", "1a", 0, 0, 0], ["W", "1b", 0, 0, 0.5], ["W", "1c", 0.5, 0.5, 0], ["W", "4i", 0, 0.5, 0.2549], ["Cr", "1d", 0.5, 0.5, 0.5]], "relaxed_in": "r²SCAN", "before_relaxation": {"source": "a calculated one from the Open Quantum Materials Database", "space_group": "P4/mmm", "cell": {"a": 4.442, "c": 6.289}, "sites": [["Ti", "1a", 0, 0, 0], ["W", "1b", 0, 0, 0.5], ["W", "1c", 0.5, 0.5, 0], ["W", "4i", 0, 0.5, 0.2535], ["Cr", "1d", 0.5, 0.5, 0.5]]}}, "values": {"formation_energy_eV_per_atom": 0.013, "energy_above_hull_meV_per_atom": 74, "cohesive_energy_eV_per_atom": 6.98, "band_gap_eV": 0.0, "states_at_fermi_level_per_eV_per_atom": 0.38, "unenhanced_sommerfeld_coefficient_mJ_per_K2_per_mol_of_atoms": 0.89, "density_g_per_cm3": 16.3, "volume_Å3_per_atom": 15.32, "magnetic_order": "none", "formation_energy_with_spin_orbit_eV_per_atom": 0.023, "band_gap_with_spin_orbit_eV": 0.0, "states_at_fermi_level_with_spin_orbit_per_eV_per_atom": 0.36, "dimensions_of_bonding": 3, "is_polar": false, "nearest_neighbours_Å": {"W–Cr": 2.69, "W–W": 2.69, "Ti–W": 2.73}, "neighbours": {"Ti": "14 W (8 at 2.73 and 6 at 3.13 Å)", "W1": "8 W at 2.69 Å, 4 Cr at 3.13 Å and 2 Ti at 3.13 Å", "W2": "8 W at 2.73 Å, 4 Ti at 3.13 Å and 2 Cr at 3.13 Å", "W3": "10 W (4 at 2.69 to 2.73 and 6 at 3.07 to 3.19 Å), 2 Cr at 2.69 Å and 2 Ti at 2.73 Å", "Cr": "14 W (8 at 2.69 and 6 at 3.13 Å)"}, "lowest_mixture_of_other_formulas": [{"formula": "TiW7", "space_group": "P4/mmm", "share_of_atoms": 0.5, "formation_energy_eV_per_atom": -0.065, "structure_is_from": "OQMD"}, {"formula": "TiW5", "space_group": "Cmmm", "share_of_atoms": 0.375, "formation_energy_eV_per_atom": -0.078, "structure_is_by_analogy": true}, {"formula": "Cr", "share_of_atoms": 0.125}], "energy_above_that_mixture_meV_per_atom": 74}, "notes_on_the_results": {"notes": ["No lower state came from starting with parallel or opposed spins."]}, "run_times": {"relaxation_and_ground_state": ["The learned potential PET-OMat, first guess at the structure, which DFT may not use (8 atoms): 9 s on 4 vCPUs (AMD EPYC).", "Our DFT code, r²SCAN single point, 11 runs: from 7 s (8 atoms, 256 k-points, light settings) to 55 s (16 atoms, 128 k-points, spin-polarised, light settings) on 4 vCPUs (AMD EPYC), summing to 3.9 min.", "Our DFT code, r²SCAN single point, 2 runs (16 atoms, 128 k-points, spin-polarised, light settings): 13 to 17 s each on 16 vCPUs (AMD EPYC).", "Our DFT code, r²SCAN relaxation (8 atoms, 294 k-points, 5 steps): 13 s on 4 vCPUs (AMD EPYC).", "Our DFT code, r²SCAN relaxation, 3 runs (8 atoms): from 9 s (720 k-points, 4 steps) to 18 s (256 k-points, spin-polarised, 7 steps) on 16 vCPUs (AMD EPYC), summing to 44 s.", "Our DFT code, r²SCAN single point (16 atoms, 128 k-points, spin-polarised, light settings): 2.1 min on 4 vCPUs (AMD EPYC).", "Our DFT code, r²SCAN single point (16 atoms, 128 k-points, spin-polarised, light settings): 30 s on 16 vCPUs (AMD EPYC).", "Our DFT code, r²SCAN single point with band energies (8 atoms, 392 k-points, bands at 186 k-points): 9 s on 4 vCPUs (AMD EPYC).", "Our DFT code, r²SCAN single point with density of states (8 atoms, 245 k-points, 1,960-point k-mesh for the density of states): 11 s on 4 vCPUs (AMD EPYC).", "Our DFT code, r²SCAN+SOC single point with density of states (8 atoms, 245 k-points, 1,960-point k-mesh for the density of states): 24 s on 16 vCPUs (AMD EPYC).", "Together these used 61 vCPU-minutes."]}}